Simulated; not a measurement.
{"material": "amorphous Sn₀.₆Nb₀.₄O₂.₂ on monolayer WS₂", "family": "amorphous insulators on monolayer channels", "design": {"channel": "WS2", "host": "Sn", "guest": "Nb", "share": 0.4, "nitrogen": 0}, "what": "one periodic stack of amorphous Sn₀.₆Nb₀.₄O₂.₂ and monolayer WS₂, with two interfaces", "formula": "Nb14Sn21W12H8O81S24", "method": "A stack is periodic, with one perfect trigonal prismatic sheet of 12 formula units between the two faces of a film of the insulator. The film was melted and quenched alone by the learned potential PET-MAD, with every mass set to 25 u, and four hydrogens on each face, which extra anions balance (two H₂O in an oxide). Restraints kept it within 21 Å, the anions apart, and each hydrogen on an anion near its face. That potential, with D3's dispersion, laid the sheet on the film and set the stack's height. Then r²SCAN+rVV10 relaxed its atoms for up to about eight steps at Γ, and r²SCAN at one other k-point lined up the sheet and the film's middle by the potentials at their atoms. The insulator's edges are medians over 6 cells of the glass alone, which PET-MAD quenched and r²SCAN relaxed. They are from PBE0 with 1/ε∞ of exact exchange, in one snapshot of PET-MAD's zero-point and 300 K vibrations. The sheet is cut from the 2H crystal, as r²SCAN+rVV10 relaxes that. Its edges are the free sheet's in HSE06, each moved as spin–orbit coupling moves r²SCAN's. The code is our DFT code, but for the crystal, the spin–orbit shifts and the glass's ε∞, which are VASP's.", "check_against_measurements": {"summary": "This method failed its check, against 20 barriers for holes by photoemission on MoS₂ and WS₂ of one or more layers. A change of insulator was 1.31 eV off (root mean square), where 0.5 was allowed and predicting no change gives 1.28. The values were 1.0 eV off, and the worst, one each of TiO₂ and ZnO, 2.5 eV. Three changes of channel on silica were 0.95 eV off, against 0.57. Six conduction edges by internal photoemission were from 0.4 eV too low to 1.4 eV too high. These figures are from before hydrogen was tethered to the anions in the melt. The channel's gap, which the barrier for electrons subtracts, is unchecked, as are the density, the permittivity and the bonds.", "properties": {}}, "caveats": ["The barriers rest on the dipoles of the film's faces, which the potential and the assumed amount of hydrogen set, and the standard errors leave that out. The potential feels no long-range field, and nothing keeps a film unpolarised. So a stack's barriers are for the film's middle, between faces whose own can differ by 2 eV. An insulator that is grown on a sheet may meet it quite differently, and its screening of the sheet's gap isn't included.", "A stack has a gap if r²SCAN gives it over 0.3 eV at its one k-point. The others are averaged in, and the mean is unsound if they are the majority.", "By our own rule, a cell is partly crystallised if its cations' strongest Bragg peak is over half a perfect crystal's. Glassy ones have 0.15 to 0.4 of it, and some lie between.", "The hybrid's gaps of these glasses can miss those of real films by about 2 eV either way. Silica's is 9.9 eV against a measured 8.9 (Afanas'ev and Stesmans, 2000).", "The quick quench leaves defects in some films, such as molecules of water, or silicon with under four anions."], "this_stack": {"electron_barrier_ev": -1.237, "hole_barrier_ev": 3.472, "r2scan_gap_at_one_k_point_ev": 0.611}, "mean_of_all_stacks": {"electron_barrier_ev": -0.591, "hole_barrier_ev": 2.825, "percent_with_a_gap": 87.5}, "partly_crystallised": false, "strongest_bragg_peak_of_the_cations": 0.297, "closest_pair_across_without_hydrogen": {"atoms": "S–O", "angstrom": 2.97}, "hydrogens_on_no_anion": 0, "oxygens_with_two_or_more_hydrogens": 1, "quench_ps": 15.3, "structure_from_learned_potential": {"lattice_angstrom": [[10.97, 0.0, 0.0], [-5.485, 9.5, 0.0], [0.0, 0.0, 26.277]], "sites_fractional": [["W", 0.1655, 0.6503, 0.066], ["S", 0.8318, 0.3161, 0.0068], ["S", 0.8316, 0.3176, 0.1255], ["W", 0.3318, 0.9838, 0.0669], ["S", 0.9991, 0.6497, 0.0062], ["S", 0.9985, 0.6499, 0.125], ["W", 0.1649, 0.1493, 0.0662], ["S", 0.8315, 0.8171, 0.0065], ["S", 0.8312, 0.817, 0.1243], ["W", 0.3312, 0.4831, 0.0662], ["S", 0.9985, 0.1498, 0.0069], ["S", 0.9982, 0.1499, 0.1257], ["W", 0.4979, 0.817, 0.0669], ["S", 0.164, 0.4817, 0.0074], ["S", 0.165, 0.484, 0.1256], ["W", 0.498, 0.3163, 0.066], ["S", 0.166, 0.9833, 0.0069], ["S", 0.1632, 0.9824, 0.1258], ["W", 0.664, 0.6495, 0.0658], ["S", 0.3309, 0.3164, 0.0066], ["S", 0.3314, 0.3169, 0.1254], ["W", 0.8314, 0.984, 0.0662], ["S", 0.4972, 0.6507, 0.0068], ["S", 0.4982, 0.6498, 0.1256], ["W", 0.6647, 0.1499, 0.0664], ["S", 0.3328, 0.8185, 0.0076], ["S", 0.3309, 0.8163, 0.1263], ["W", 0.8316, 0.4834, 0.0658], ["S", 0.4982, 0.1493, 0.0068], ["S", 0.4991, 0.1513, 0.126], ["W", 0.9988, 0.8164, 0.0656], ["S", 0.6649, 0.4834, 0.0064], ["S", 0.6652, 0.4839, 0.1251], ["W", 0.9981, 0.3162, 0.0664], ["S", 0.6644, 0.9829, 0.0074], ["S", 0.6651, 0.9839, 0.1261], ["Nb", 0.2193, 0.2325, 0.7819], ["O", 0.0695, 0.2756, 0.7518], ["O", 0.3036, 0.1738, 0.467], ["Sn", 0.5094, 0.5134, 0.7269], ["Sn", 0.9602, 0.9852, 0.4825], ["O", 0.2513, 0.4689, 0.4813], ["O", 0.1295, 0.654, 0.471], ["O", 0.9795, 0.647, 0.568], ["O", 0.9366, 0.8981, 0.5542], ["O", 0.8495, 0.9809, 0.7084], ["O", 0.6656, 0.8017, 0.2378], ["Sn", 0.1656, 0.494, 0.7517], ["O", 0.9128, 0.0921, 0.6112], ["O", 0.0704, 0.1884, 0.5144], ["O", 0.2251, 0.6476, 0.9185], ["Nb", 0.4588, 0.5353, 0.3484], ["O", 0.6113, 0.8967, 0.6177], ["O", 0.6494, 0.7495, 0.5421], ["O", 0.17, 0.1674, 0.6833], ["O", 0.9254, 0.3417, 0.4946], ["O", 0.2842, 0.7384, 0.6442], ["Sn", 0.6059, 0.9757, 0.8377], ["O", 0.746, 0.0289, 0.2959], ["O", 0.0242, 0.0966, 0.4145], ["Sn", 0.4025, 0.0706, 0.5049], ["Sn", 0.822, 0.6273, 0.6775], ["O", 0.9928, 0.4468, 0.2952], ["O", 0.5396, 0.0749, 0.7935], ["O", 0.7273, 0.3065, 0.357], ["O", 0.9007, 0.7858, 0.8232], ["O", 0.5202, 0.729, 0.3498], ["Nb", 0.0727, 0.8261, 0.5561], ["O", 0.2532, 0.1108, 0.5617], ["Nb", 0.9218, 0.4129, 0.6351], ["O", 0.8827, 0.2775, 0.6834], ["Nb", 0.5885, 0.2572, 0.6107], ["O", 0.4211, 0.2987, 0.7528], ["Sn", 0.157, 0.7835, 0.6928], ["Sn", 0.4645, 0.6262, 0.5055], ["O", 0.1297, 0.5044, 0.8256], ["Nb", 0.2875, 0.537, 0.6246], ["Sn", 0.7931, 0.697, 0.3941], ["Nb", 0.2374, 0.6876, 0.8547], ["O", 0.1237, 0.8865, 0.6303], ["Sn", 0.8992, 0.4932, 0.3485], ["O", 0.7745, 0.2524, 0.5911], ["O", 0.9871, 0.5911, 0.6721], ["O", 0.8269, 0.8375, 0.3364], ["O", 0.2998, 0.9982, 0.7071], ["O", 0.7544, 0.4463, 0.6298], ["Nb", 0.7544, 0.8686, 0.5932], ["O", 0.7674, 0.7433, 0.6367], ["O", 0.5746, 0.1311, 0.4501], ["Sn", 0.3759, 0.7745, 0.3225], ["O", 0.5291, 0.9855, 0.5292], ["O", 0.936, 0.6351, 0.4073], ["O", 0.4369, 0.5698, 0.6654], ["Sn", 0.2702, 0.0977, 0.6383], ["O", 0.4786, 0.9781, 0.3446], ["O", 0.4711, 0.4545, 0.5154], ["O", 0.2013, 0.6936, 0.7511], ["O", 0.4913, 0.7677, 0.4552], ["O", 0.6737, 0.491, 0.7212], ["O", 0.4353, 0.7928, 0.8416], ["O", 0.1399, 0.4639, 0.6753], ["Sn", 0.2316, 0.1567, 0.3942], ["O", 0.7984, 0.8365, 0.4422], ["O", 0.3327, 0.4665, 0.7629], ["O", 0.2795, 0.3527, 0.3696], ["O", 0.8645, 0.6783, 0.2246], ["O", 0.2054, 0.729, 0.3639], ["O", 0.6624, 0.7138, 0.7493], ["O", 0.0925, 0.0111, 0.8967], ["O", 0.4444, 0.0546, 0.6185], ["O", 0.7554, 0.9477, 0.8106], ["O", 0.2693, 0.8806, 0.5457], ["Sn", 0.111, 0.3798, 0.3305], ["O", 0.2641, 0.3808, 0.5915], ["O", 0.0304, 0.1792, 0.3183], ["O", 0.0483, 0.4153, 0.5862], ["Sn", 0.9166, 0.2146, 0.5518], ["O", 0.5871, 0.5547, 0.4001], ["Sn", 0.6287, 0.9686, 0.4672], ["O", 0.3691, 0.6667, 0.5653], ["Sn", 0.8607, 0.0313, 0.3566], ["O", 0.1551, 0.8034, 0.8507], ["O", 0.2818, 0.087, 0.8056], ["O", 0.7304, 0.0557, 0.4027], ["Nb", 0.1564, 0.8128, 0.4179], ["O", 0.5399, 0.2489, 0.5434], ["O", 0.067, 0.8721, 0.4795], ["Nb", 0.0886, 0.4744, 0.4639], ["O", 0.1429, 0.9494, 0.3785], ["O", 0.3839, 0.7997, 0.249], ["Sn", 0.4244, 0.871, 0.592], ["O", 0.4268, 0.1988, 0.3712], ["Sn", 0.2816, 0.2891, 0.526], ["O", 0.034, 0.4276, 0.394], ["O", 0.2252, 0.2888, 0.8427], ["O", 0.9687, 0.243, 0.8922], ["O", 0.5444, 0.5277, 0.2902], ["O", 0.9661, 0.7839, 0.7221], ["Nb", 0.4566, 0.1392, 0.7468], ["O", 0.7966, 0.593, 0.3261], ["Nb", 0.832, 0.8742, 0.7648], ["O", 0.7988, 0.0249, 0.5137], ["O", 0.6807, 0.0871, 0.8987], ["O", 0.5831, 0.202, 0.6976], ["Nb", 0.563, 0.1471, 0.3784], ["O", 0.4503, 0.2921, 0.6376], ["Sn", 0.7419, 0.6972, 0.2739], ["Nb", 0.1086, 0.9483, 0.8386], ["O", 0.0374, 0.0356, 0.7872], ["O", 0.2914, 0.55, 0.3166], ["Sn", 0.9892, 0.1697, 0.6832], ["O", 0.3269, 0.9311, 0.4449], ["H", 0.8723, 0.7343, 0.1951], ["H", 0.8062, 0.1094, 0.2752], ["H", 0.6938, 0.8893, 0.2575], ["H", 0.4589, 0.7843, 0.2369], ["H", 0.0194, 0.3252, 0.8706], ["H", 0.8973, 0.7001, 0.8125], ["H", 0.7846, 0.1429, 0.8964], ["H", 0.0242, 0.1971, 0.8899]]}, "structure_after_r2scan": {"lattice_angstrom": [[10.97, 0.0, 0.0], [-5.485, 9.5, 0.0], [0.0, 0.0, 26.277]], "sites_fractional": [["W", 0.1353, 0.6143, 0.0658], ["S", 0.8016, 0.2813, 0.0069], ["S", 0.8018, 0.281, 0.1261], ["W", 0.3017, 0.9478, 0.0666], ["S", 0.9677, 0.6137, 0.0065], ["S", 0.9695, 0.614, 0.1255], ["W", 0.1348, 0.114, 0.0662], ["S", 0.8015, 0.781, 0.0064], ["S", 0.8015, 0.7815, 0.1251], ["W", 0.3013, 0.4474, 0.0663], ["S", 0.9686, 0.1147, 0.0064], ["S", 0.9683, 0.1145, 0.126], ["W", 0.4686, 0.7812, 0.0666], ["S", 0.1349, 0.4473, 0.0063], ["S", 0.1351, 0.448, 0.1259], ["W", 0.4682, 0.281, 0.0665], ["S", 0.1356, 0.9475, 0.0065], ["S", 0.1344, 0.9472, 0.1261], ["W", 0.6345, 0.6139, 0.0662], ["S", 0.3015, 0.2807, 0.0065], ["S", 0.3012, 0.2808, 0.126], ["W", 0.8016, 0.9484, 0.0661], ["S", 0.468, 0.6144, 0.0066], ["S", 0.4682, 0.6139, 0.1261], ["W", 0.6348, 0.1143, 0.0664], ["S", 0.3031, 0.7822, 0.0068], ["S", 0.3011, 0.7804, 0.126], ["W", 0.8016, 0.4478, 0.0665], ["S", 0.468, 0.1142, 0.0068], ["S", 0.4684, 0.1145, 0.1263], ["W", 0.9686, 0.7806, 0.0659], ["S", 0.6348, 0.4473, 0.0066], ["S", 0.6351, 0.448, 0.1262], ["W", 0.9686, 0.2812, 0.0663], ["S", 0.6346, 0.9476, 0.0066], ["S", 0.6352, 0.9481, 0.1262], ["Nb", 0.2052, 0.2439, 0.7784], ["O", 0.0554, 0.2889, 0.7494], ["O", 0.3246, 0.1766, 0.4694], ["Sn", 0.5105, 0.5358, 0.7313], ["Sn", 0.9869, 0.9953, 0.4832], ["O", 0.273, 0.4747, 0.482], ["O", 0.1542, 0.6621, 0.4718], ["O", 0.0133, 0.6543, 0.5702], ["O", 0.959, 0.9027, 0.5537], ["O", 0.8047, 0.996, 0.7093], ["O", 0.6757, 0.8058, 0.242], ["Sn", 0.161, 0.5066, 0.7487], ["O", 0.922, 0.0989, 0.6107], ["O", 0.0888, 0.1988, 0.5135], ["O", 0.1355, 0.6374, 0.9143], ["Nb", 0.4874, 0.5442, 0.3511], ["O", 0.6287, 0.8875, 0.6167], ["O", 0.674, 0.7461, 0.5424], ["O", 0.15, 0.1694, 0.6866], ["O", 0.9404, 0.3433, 0.4904], ["O", 0.2999, 0.7513, 0.6406], ["Sn", 0.5578, 0.0024, 0.8522], ["O", 0.7806, 0.0478, 0.2958], ["O", 0.0522, 0.104, 0.4147], ["Sn", 0.4368, 0.0811, 0.503], ["Sn", 0.8473, 0.6455, 0.6847], ["O", 0.0251, 0.4621, 0.2956], ["O", 0.5063, 0.0982, 0.8006], ["O", 0.7591, 0.3193, 0.3579], ["O", 0.8484, 0.7944, 0.8134], ["O", 0.5469, 0.738, 0.3522], ["Nb", 0.0986, 0.8349, 0.5564], ["O", 0.2487, 0.1158, 0.5659], ["Nb", 0.9445, 0.4402, 0.6285], ["O", 0.8901, 0.3007, 0.6764], ["Nb", 0.6006, 0.2619, 0.6168], ["O", 0.4226, 0.3215, 0.7537], ["Sn", 0.1806, 0.7991, 0.692], ["Sn", 0.4878, 0.6302, 0.5062], ["O", 0.1101, 0.5061, 0.8208], ["Nb", 0.2979, 0.543, 0.6224], ["Sn", 0.8217, 0.7091, 0.3942], ["Nb", 0.192, 0.6868, 0.8532], ["O", 0.133, 0.8948, 0.6294], ["Sn", 0.928, 0.5072, 0.3474], ["O", 0.7979, 0.2829, 0.5845], ["O", 0.0047, 0.6035, 0.6732], ["O", 0.8549, 0.8501, 0.3372], ["O", 0.3196, 0.0175, 0.6987], ["O", 0.7667, 0.4601, 0.6345], ["Nb", 0.7775, 0.8722, 0.5925], ["O", 0.8, 0.7633, 0.641], ["O", 0.6056, 0.1423, 0.4503], ["Sn", 0.4057, 0.7842, 0.3229], ["O", 0.554, 0.9879, 0.5274], ["O", 0.9657, 0.6479, 0.407], ["O", 0.4443, 0.5763, 0.6651], ["Sn", 0.252, 0.1084, 0.641], ["O", 0.5109, 0.9871, 0.3461], ["O", 0.4902, 0.4561, 0.515], ["O", 0.2354, 0.7132, 0.7478], ["O", 0.5175, 0.771, 0.4551], ["O", 0.6897, 0.5371, 0.7302], ["O", 0.3932, 0.8192, 0.8574], ["O", 0.1494, 0.4804, 0.6715], ["Sn", 0.2607, 0.1664, 0.3956], ["O", 0.8257, 0.8476, 0.4427], ["O", 0.3201, 0.4703, 0.7609], ["O", 0.3088, 0.3627, 0.3718], ["O", 0.9022, 0.7046, 0.229], ["O", 0.2358, 0.7395, 0.365], ["O", 0.6207, 0.7355, 0.7568], ["O", 0.0809, 0.9919, 0.8808], ["O", 0.5169, 0.0693, 0.6234], ["O", 0.705, 0.9827, 0.8169], ["O", 0.3012, 0.9076, 0.5486], ["Sn", 0.1414, 0.3939, 0.331], ["O", 0.2832, 0.386, 0.592], ["O", 0.062, 0.1942, 0.3197], ["O", 0.0721, 0.4285, 0.5806], ["Sn", 0.9319, 0.2246, 0.5506], ["O", 0.6178, 0.5671, 0.403], ["Sn", 0.6552, 0.9718, 0.4661], ["O", 0.3886, 0.6739, 0.5639], ["Sn", 0.8909, 0.0443, 0.3564], ["O", 0.093, 0.7732, 0.8287], ["O", 0.2419, 0.083, 0.7869], ["O", 0.7583, 0.0644, 0.4028], ["Nb", 0.184, 0.8204, 0.4187], ["O", 0.5391, 0.2467, 0.5489], ["O", 0.0929, 0.8802, 0.4801], ["Nb", 0.1104, 0.4806, 0.4651], ["O", 0.1735, 0.9597, 0.3797], ["O", 0.3914, 0.814, 0.2512], ["Sn", 0.4516, 0.8802, 0.5917], ["O", 0.4564, 0.2076, 0.374], ["Sn", 0.2995, 0.2947, 0.5268], ["O", 0.0658, 0.441, 0.3946], ["O", 0.2042, 0.2831, 0.8406], ["O", 0.9339, 0.2468, 0.8847], ["O", 0.5736, 0.5374, 0.2934], ["O", 0.0092, 0.8023, 0.724], ["Nb", 0.4563, 0.1641, 0.7444], ["O", 0.8245, 0.6055, 0.3264], ["Nb", 0.7795, 0.9093, 0.7726], ["O", 0.8209, 0.0294, 0.5143], ["O", 0.6545, 0.1304, 0.9069], ["O", 0.6059, 0.2328, 0.7046], ["Nb", 0.5948, 0.1581, 0.3784], ["O", 0.4462, 0.2778, 0.6432], ["Sn", 0.7663, 0.7107, 0.2742], ["Nb", 0.0693, 0.9334, 0.8199], ["O", 0.9891, 0.0416, 0.7837], ["O", 0.3229, 0.5602, 0.3166], ["Sn", 0.9672, 0.1705, 0.6849], ["O", 0.3554, 0.9361, 0.4463], ["H", 0.9034, 0.747, 0.1965], ["H", 0.8446, 0.1233, 0.2737], ["H", 0.7126, 0.8995, 0.2581], ["H", 0.4306, 0.7667, 0.2317], ["H", 0.9894, 0.333, 0.8655], ["H", 0.8107, 0.6951, 0.8084], ["H", 0.7574, 0.1744, 0.9006], ["H", 0.9935, 0.2055, 0.8868]]}, "definitions": "The barrier for holes is the channel's valence edge less the insulator's, and that for electrons is the insulator's conduction edge less the channel's. By our own rule, the glass's valence edge passes over one filled level for every 20 anions, which in oxides usually puts it 0.2 to 0.7 eV under the highest, and with nitrogen can put it further. Its conduction edge passes over up to as many empty levels that are spread over fewer than ten atoms.", "run_times": ["r²SCAN and HSE06 on the channel in our DFT code, 2 runs (3 to 12 atoms): 22 to 28 s each on 16 vCPUs (AMD EPYC, Intel Xeon).", "melt, quench and vibrations of the glass with PET-MAD, 6 runs (112 atoms): 1,135 to 2,497 s each on 4 vCPUs (AMD EPYC, Intel Xeon).", "r²SCAN relaxation of the glass in our DFT code, 6 runs (112 atoms): 429 to 969 s each on 16 vCPUs (AMD EPYC, Intel Xeon).", "levels of the glass in our DFT code, once with HSE06 and twice with dielectric-dependent PBE0, 6 runs (112 atoms): 413 to 642 s each on 16 vCPUs (AMD EPYC).", "melt and quench of the film with PET-MAD, 16 runs (124 atoms): 778 to 4,489 s each on 4 vCPUs (AMD EPYC, Intel Xeon).", "relaxation of the sheet on the film with PET-MAD and D3, 16 runs (160 atoms): 489 to 1,109 s each on 4 vCPUs (AMD EPYC).", "r²SCAN+rVV10 relaxation of the stack in our DFT code, 16 runs (160 atoms): 60 to 154 s each on 16 vCPUs (AMD EPYC, Intel Xeon)."]}